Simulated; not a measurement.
{"formula": "RhP3", "space_group": "Im-3", "property": "optical response and colour of a metal", "method": {"name": "r²SCAN", "program": "dft", "known_error": "In our tests on 21 metals, its reflectance near 633 nm missed the measured one by 4 percentage points in the median, but by 19 to 28 in copper, TiN and AuAl₂, and in an earlier test by 38 in VN."}, "notes": ["The spectrum is that of independent particles, without local fields or spin–orbit coupling. The free electrons' damping isn't calculated, but taken as 0.1 eV. The transitions between bands are smeared by 0.1 eV, and their lifetimes, which would smooth peaks and dips, are left out.", "A reflectance is a flat surface's at normal incidence, and the colour is that of its mirror reflection in daylight. They and ε are means over polarisations. The film is free-standing and has that mean ε, and the sunlight is AM1.5G. The sphere is far smaller than the wavelength, and a value for a range is a mean over photon energy."], "caution": "Some of these results are doubtful; see the notes after them.", "structure": {"cell": {"a": 8.026}, "sites": [["Rh", "8c", 0.25, 0.25, 0.25], ["P", "24g", 0, 0.1396, 0.355]], "relaxed_in": "r²SCAN", "starting_structure": "a calculated one from the Materials Project"}, "values": {"unscreened_plasma_energy_of_free_electrons_eV": null, "lowest_plasmon_eV": null, "interband_onset_eV": 1.32, "reflectance_percent": {"450 nm": 47, "550 nm": 44, "633 nm": 42, "650 nm": 41}, "permittivity_at_633_nm": {"ε1": 22, "ε2": 3.0}, "interband_ε2": {"0.5 eV": 0.31, "0.75 eV": 0.12, "1 eV": 0.36, "1.25 eV": 0.81, "1.5 eV": 1.4, "2 eV": 3.6, "3 eV": 17, "5 eV": 15}, "colour_CIELAB": {"L*": 72, "a*": 0, "b*": -4, "C*": 4}, "sunlight_absorbed_by_an_opaque_piece_percent": 59, "daylight_through_a_10_nm_film_percent": 32, "absorption_of_a_small_sphere_in_water_um2_per_um3": {"400 to 700 nm": 3.4, "700 to 1350 nm": 0.38}, "mean_interband_ε2_from_800_to_2500_nm": 0.56}, "ground_state": {"method": "r²SCAN", "program": "dft", "energy_above_hull_meV_per_atom": 0, "magnetic_order": "none"}, "notes_on_the_results": {"notes": ["In this method it is a semimetal, whose few free carriers depend on how the Fermi level is smeared. Their plasma energy comes out about 0.9 eV, which is too rough to count as a value, and the plasmon gets none either.", "Up to 8 eV, the mean ε₂ of the transitions between bands has a local peak of 23 at 3.7 eV. It first reaches 1 at 1.32 eV.", "The absorption of a small sphere of it in water has no strong, clear peak between 0.5 and 5 eV, but rises to 34 μm² per μm³ by 5 eV. The sphere's plasmon needs ε₁ near −3.5 and a small ε₂.", "The remaining notes are on the crystal's structure and ground state.", "The ground state's bands, in r²SCAN, touch or overlap only slightly, and that functional can close a real gap."]}, "run_times": {"this_property": ["r²SCAN single point with independent-particle optics (16 atoms, 256 k-points, 98 empty bands): 12 min on 4 vCPUs (AMD EPYC)."]}}